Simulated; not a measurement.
{"property": "core-level binding energies and their shifts (XPS)", "surface": "bare Ir(111)", "species": "What this step leaves on the surface.", "step": "Dissociative adsorption, on bare Ir(111): H₂ dissociates at a bond to H", "equation": "H₂ → H* + H*", "notation": "A star marks what is bound to the surface.", "molecules": ["H₂, hydrogen"], "series": ["Core levels after a step on several surfaces: H₂ dissociates at a bond to H, changing the surface", "Core levels after a step on bare Ir(111): HY dissociates at a bond to H, changing the molecule HY"], "slab": "The slab was cut from the bulk crystal, with 4 atomic layers. The lowest 2 are held at the bulk's places. Here its cell has 64 Ir and 2 H in all, on 1.02 nm², which makes 0.98 of the added species per nm².", "definition": "A binding energy is the energy that takes one electron out of that atom's core shell, with the other electrons relaxed and the nuclei held, as in the main line of an X-ray photoelectron spectrum (XPS). It counts from the Fermi level. For a shift from a gas, the clean face's work function is added. A shift is this line less the other, so that a positive one is a higher binding energy. Its initial-state part is the change in the depth of the shell's Kohn–Sham level without a hole, and its final-state part is the rest, which is negative where the hole is better screened. Satellites, multiplets and vibrations are left out.", "method": "Plane-wave PAW DFT in VASP 6.6.1, in r²SCAN, RPBE and PBEsol, all on that one structure, with a cutoff of 450 eV, real-space projectors, Gaussian smearing of 0.15 eV, a shifted 3×3 mesh, and the Coulomb kernel cut off across the vacuum. The PAW files are Ir and H. Each energy is the difference of two self-consistent total energies, with and without the hole (ΔSCF). The hole is spherical and has no spin, and the rest of the core is frozen. The runs have no spin. The electron goes to the Fermi level. Our own classical correction, for a charge and its mirror image with the calculated dipole, takes out the repulsion of the hole's periodic images. Charges are Bader's, from critic2, and count the hole's own. They're only a rough guide to a shift, since a hole makes its atom's basin swell, and the border between two atoms of one element moves easily. So a species' gain of Bader electrons overstates what the hole draws from the slab, most of all where its atom is bonded to the surface. A bond here is a distance within about 0.4 Å of the sum of two covalent radii.", "scale": "The calculation gives only differences, so each functional is made to match one measured line of each element, which no shift depends on: Ir 4f7/2 at 60.8 eV from the Fermi level in iridium (as given by the X-Ray Data Booklet).", "known_errors": "Our lab check was on faces of metals, clean and with atoms or small molecules. r²SCAN missed 19 measured shifts of the substrate's own top atoms by 0.07 eV on average, or 20% of their mean size (RPBE by 0.06 eV and PBEsol by 0.06 eV), and by 0.1 at most, and had the right sign in 15 of the 15 of 0.2 eV or more. It missed 34 binding energies by 0.20 eV on average, or 0.05% (RPBE by 0.26 eV and PBEsol by 0.27 eV), and by 0.7 at most. In a change of those from one species or surface to another it missed by 0.29 eV, or 23% of the changes' mean size. That met our own marks. No all-electron calculation has tested the frozen core of Ir. In tests on Al, Cu or Ru, a line moved by 0.02 eV on average and 0.07 at most with the holes twice as far apart, at the same coverage (6 holes, in PBEsol); by 0.01 eV on average and 0.02 at most with a finer k-mesh (6 holes, in PBEsol); by 0.04 eV on average and 0.14 at most with a cutoff of 600 eV and exact projectors (6 holes, in r²SCAN). At the top of a tall species the holes' distance moved one by 0.11 eV. No thicker slab of a metal was tested. No shift of a surface species from a free molecule was checked against measurements, and such a one also has the error of the face's vacuum level. The lines are for this coverage, and include the field of the species in the other cells. In three PBEsol tests outside metals, a quarter of the coverage moved a line by 0.14 to 0.37 eV, or 14 to 27% of the species' change to the vacuum level. A line also depends on its structure: bonds 0.02 Å shorter moved one molecule's Hf 4f by 0.22 eV.", "substrate": {"about": "Its own lines are of a hole in a supercell of 64 atoms of the bulk crystal, at the slab's calculated lattice. The scales' crystals have lattices of their own, so even a pure metal's line can differ a little from the one that sets its scale.", "binding_energy_eV": {"Ir 4f7/2": {"r²SCAN": 60.81, "RPBE": 60.81, "PBEsol": 60.81}}, "clean_face's_work_function_eV": {"r²SCAN": 5.56, "RPBE": 5.35, "PBEsol": 5.64}, "work_function_with_the_species_in_r²SCAN_eV": 5.57}, "lines": [{"line": "Ir 4f7/2", "atom": "Ir1", "which_is": "surface Ir bonded to H and 9 Ir", "atoms_like_it_with_itself": 2, "bond_lengths_ang": {"H": [1.59], "Ir": "2.71 to 2.74"}, "height_over_the_clean_face's_outermost_heavy_atom_ang": 0.1, "binding_energy_eV": {"r²SCAN": 60.54, "RPBE": 60.54, "PBEsol": 60.52}, "shifts": [{"from": "the substrate's own line", "eV": {"r²SCAN": -0.27, "RPBE": -0.27, "PBEsol": -0.29}, "initial-state_part_in_r²SCAN_eV": -0.44, "final-state_part_in_r²SCAN_eV": 0.17}], "in_r²SCAN": {"bader_charge_without_and_with_the_hole_e": [-0.02, -0.21], "correction_for_the_hole's_images_already_included_eV": 0.0}}], "agreement_of_the_functionals": {"shifts_whose_sign_they_agree_on": 1, "shifts_whose_sign_they_disagree_on": 0, "their_mean_span": "0.02 eV, or 8% of the shifts' mean size"}, "clean_face's_top_atoms'_binding_energies_in_r²SCAN_eV": ["Ir bonded to 9 Ir, 0.0 Å deep: 60.34", "Ir bonded to 12 Ir, 2.2 Å deep: 60.96"], "structure": {"about": "In Å, with z along the outward normal. The atoms with lines are numbered, and the rest of the species and the slab's nearest atoms follow.", "cell_ang": [[10.844, 0.0, 0.0], [-5.422, 9.391, 0.0], [0.0, 0.0, 19.0]], "atoms": ["Ir1 0.00 0.00 0.00", "H -0.01 -0.02 1.59", "Ir -1.36 -2.35 -0.08", "Ir 0.01 -1.54 -2.25", "Ir -2.72 0.01 -0.08", "Ir 1.37 -2.35 -0.08", "Ir 1.35 0.80 -2.23", "Ir -1.34 0.79 -2.25", "Ir -1.36 2.37 -0.08", "Ir 2.74 0.00 -0.08", "Ir 1.37 2.37 0.00", "H 1.38 2.39 1.58"]}, "run_times": ["the ground state of a slab in VASP, in PBEsol and then RPBE and then r²SCAN (66 atoms): 1,239 s on 16 vCPUs (Intel Xeon).", "a core hole of a slab in VASP, in PBEsol and then RPBE and then r²SCAN (66 atoms): 2,209 s on 16 vCPUs (AMD EPYC)."]}